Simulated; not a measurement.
{"formula": "C12H11N3O3", "space_group": "P-1", "property": "orbital make-up of the electronic states", "method": {"name": "r²SCAN+rVV10, with Löwdin's projections of the states", "program": "our DFT code", "known_error": "In our tests on 61 crystals, our DFT code and VASP agreed within 0.05 eV on a centre and 1 point on a share nine times in ten, but another choice of orbitals often changes a share by 10 to 60% of itself, and typically moves a centre by 0.1 eV, or by 0.3 for an early metal's d and 0.7 for a metal's p."}, "notes": ["Our DFT code projects the states on free atoms' orbitals, made orthogonal by Löwdin's method, and our own script averages over energy, so counts and shares are approximate.", "A shell's centre is the mean energy of the middle 80% of its filled states, over all its element's atoms, and its marks are the means around their 10% and 90% points. Its count includes its share of the bonds, so a formally empty shell has one too.", "What a shell has below the lowest energy that is counted, as in the 2s bands of N, O and F, is left out, so its count can be short.", "Energies are from the valence-band top, and states are counted down to −12 eV. A shell may have gaps between its marks, so its centre is a mean and needn't be a level. Weight in a distant band can pull a mark far out, and the centre too.", "The shares of the highest filled and the lowest empty state are means over any states that are degenerate with them. Those within 0.3 eV can differ, since a flatter band nearby can outweigh that state.", "The rest of the states lies in shells that aren't named, such as most elements' outer s, or in no orbital, as between the atoms.", "The remaining notes are on the crystal's structure and ground state.", "In a crystal of molecules, the gap in r²SCAN+rVV10 was typically 35 to 45% narrower than by G₀W₀ in our tests."], "values": {"filled_shells": {"C 2p": {"electrons_per_atom": 2.6, "centre_eV": -5.12, "lower_mark_eV": -9.3, "upper_mark_eV": -1.5}, "H 1s": {"electrons_per_atom": 0.6, "centre_eV": -5.42, "lower_mark_eV": -9.6, "upper_mark_eV": -2.9}, "O 2p": {"electrons_per_atom": 4.4, "centre_eV": -3.81, "lower_mark_eV": -7.4, "upper_mark_eV": -0.9}, "N 2p": {"electrons_per_atom": 3.2, "centre_eV": -4.52, "lower_mark_eV": -9.4, "upper_mark_eV": -1.3}}, "shares_within_0.3_eV_of_the_valence_band_top_percent": {"C 2p": 66, "N 2p": 23, "O 2p": 9, "the rest": 1}, "shares_within_0.3_eV_of_the_conduction_band_bottom_percent": {"N 2p": 42, "C 2p": 40, "O 2p": 14, "H 1s": 2, "the rest": 3}, "shares_of_the_highest_filled_state_percent": {"C 2p": 70, "N 2p": 23, "O 2p": 6, "the rest": 1}, "shares_of_the_lowest_empty_state_percent": {"N 2p": 42, "C 2p": 39, "O 2p": 14, "H 1s": 1, "the rest": 3}}, "structure": {"cell": {"a": 8.097, "b": 8.431, "c": 8.766, "alpha": 96.59, "beta": 96.66, "gamma": 108.92}, "sites": [["C", "2i", 0.0113, 0.0312, 0.2817], ["C", "2i", 0.0155, 0.1917, 0.9321], ["C", "2i", 0.055, 0.6747, 0.4297], ["C", "2i", 0.0698, 0.456, 0.6965], ["C", "2i", 0.0943, 0.1018, 0.8379], ["C", "2i", 0.1663, 0.8488, 0.0937], ["C", "2i", 0.1943, 0.0712, 0.3063], ["C", "2i", 0.2456, 0.6998, 0.4585], ["C", "2i", 0.27, 0.9796, 0.213], ["C", "2i", 0.2804, 0.1446, 0.8613], ["C", "2i", 0.3231, 0.591, 0.3646], ["C", "2i", 0.3604, 0.5728, 0.8304], ["H", "2i", 0.0968, 0.2929, 0.0247], ["H", "2i", 0.2073, 0.9057, 0.6487], ["H", "2i", 0.227, 0.7788, 0.0213], ["H", "2i", 0.2752, 0.1713, 0.3997], ["H", "2i", 0.2999, 0.6019, 0.2417], ["H", "2i", 0.2592, 0.4576, 0.3738], ["H", "2i", 0.3184, 0.5474, 0.9415], ["H", "2i", 0.3729, 0.7028, 0.8173], ["H", "2i", 0.4119, 0.0097, 0.2344], ["H", "2i", 0.4647, 0.6325, 0.4071], ["H", "2i", 0.4852, 0.5522, 0.8238], ["O", "2i", 0.0294, 0.5549, 0.784], ["O", "2i", 0.236, 0.4546, 0.7047], ["O", "2i", 0.3426, 0.8132, 0.5646], ["N", "2i", 0.02, 0.2367, 0.4863], ["N", "2i", 0.0727, 0.8828, 0.6276], ["N", "2i", 0.4325, 0.1783, 0.8787]], "relaxed_in": "r²SCAN+rVV10", "starting_structure": "a measured one from the Crystallography Open Database"}, "ground_state": {"method": "r²SCAN+rVV10", "program": "our DFT code", "energy_above_hull_meV_per_atom": 288, "magnetic_order": "none"}, "notes_on_the_results": {"notes": ["The remaining notes are on the crystal's structure and ground state.", "Its volume ends 9% smaller and its cell's c ends 6% shorter than in the measured structure from which it began. The calculation leaves out thermal and zero-point expansion."]}, "run_times": {"this_property": ["Our DFT code, r²SCAN+rVV10 single point with density of states (58 atoms, 48 k-points, 392-point k-mesh for the density of states): 3.0 min on 16 vCPUs (Intel Xeon)."]}}